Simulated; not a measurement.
{"material": "R-3c GaF₃(01-12) on Pnma YCrO₃(110)", "family": "junctions of semiconductors and insulators", "design": {"substrate": "YCrO3", "film": "GaF3", "fit": 1}, "method": "One abrupt interface between two stoichiometric slabs in vacuum, at 0 K, with the film strained to the substrate. Indices are on the axes of each space group's standard setting. Each crystal was relaxed beforehand in r²SCAN+rVV10 in VASP. The learned potential PET-MAD ranked its faces and endings, and with D3 chose the arrangement, and but for magnetic metals and some other magnets set the film's thinning and inner displacements and each slab's far face, which DFT holds as they are. r²SCAN+rVV10 in our DFT code (PAW, 480 eV, dipole correction) relaxed up to 6 Å on each side of the interface, and the same atoms of each slab alone, for up to three pairs of endings. The values are those of the pair with the highest work of separation less the cost of its two cuts, which is the potential's less what the bare slabs gain in DFT. Band edges are those of the unstrained bulk crystals in HSE06, plus any spin–orbit shift from r²SCAN in VASP, lined up by the atoms' potentials in each slab's middle, and followed to the interface along any field there.", "check_against_measurements": {"summary": "The valence offsets were compared with published measurements on 103 pairs, whatever face was measured, and the conduction offsets on 40, many of them derived from measured gaps. They were 0.91 and 0.93 eV off (root mean square). Half of the valence offsets were within 0.38 eV, but 19 missed by over 1 eV, and the worst by 3.9 eV. Sorted afterwards, those with a face that is said to be made neutral by a partly filled plane, or with a warning of a field, did no better than predicting no change, and those with a gap of over 6 eV were about 1.2 eV off. The work and the dipole are unchecked. About a fifth of the library was added after this comparison: most of its magnets, ordered alloys and semimetals, every crystal of over 24 atoms, and those with Pr, Nd or a noble gas.", "properties": {"valence offset": {"bar": "missed, with a mean error in a change of 0.92 eV, against a bar of 0.35 and 1.76 for predicting no change", "least_change_taken_as_resolved": "0.95 eV"}, "conduction offset": {"bar": "missed, with a mean error in a change of 0.70 eV, against a bar of 0.35 and 1.42 for predicting no change", "least_change_taken_as_resolved": "0.95 eV"}}}, "known_limit": "Our DFT code often warns that a k-mesh, which is shifted off Γ, lacks the crystal's symmetry. For 107 bulk crystals with that warning, the HSE06 gaps were within 0.1 eV of VASP's. Its effect on the slabs is untested.", "warnings": ["HSE06 can miss a magnet's gap by over 1 eV. It makes those of iron(III)'s and chromium(III)'s oxides too wide, and those of manganese(II)'s compounds too narrow.", "Nothing tests how far the two crystals would react in time, or whether this interface could be grown. Other faces, endings or oxygen contents can give very different values."], "caution": "Some of these results are doubtful; see the notes after them.", "substrate": {"formula": "YCrO3", "space_group": "Pnma", "lattice_lengths_A": [5.527, 7.524, 5.227], "face": "(110)", "cells_in_the_ending": 1, "outer_planes_before_relaxing": "O₂, YO at 0.5 Å, Cr₂ at 1.3 Å, YO at 2.0 Å (the cut goes through a plane of YO₃, and leaves it partly filled, with O₂)", "on_the_relaxed_bare_face": "each element's outermost atom lies at a depth of 0.0 Å for O, 0.4 Å for Y and 1.2 Å for Cr", "space_group_note": "The group is that without the spins. The cell was relaxed in a magnetic order of lower symmetry.", "hse06_gap_eV": 4.43, "r2scan_rvv10_gap_without_spin_orbit_coupling_eV": 2.53, "spin_orbit_coupling_included": false, "bare_ionisation_energy_eV": 6.74, "bare_electron_affinity_eV": 2.31}, "film": {"formula": "GaF3", "space_group": "R-3c", "lattice_lengths_A": [4.829, 4.829, 13.186], "face": "(01-12)", "cells_in_the_ending": 1, "outer_planes_before_relaxing": "F, F₂ at 1.3 Å, Ga₂ at 1.8 Å, F₂ at 2.2 Å (the cut goes through a plane of F₂, and leaves it partly filled, with F)", "on_the_relaxed_bare_face": "each element's outermost atom lies at a depth of 0.0 Å for F and 1.6 Å for Ga", "note": "The lattice lengths are the unstrained crystal's, and the bare levels the strained film's.", "hse06_gap_eV": 7.76, "r2scan_rvv10_gap_without_spin_orbit_coupling_eV": 6.19, "spin_orbit_coupling_included": true, "bare_ionisation_energy_eV": 13.41, "bare_electron_affinity_eV": 5.65}, "fit": "2 cells of GaF₃(01-12) on 1 of YCrO₃(110), with [01-1-1] along [001], in 48.8 Å² and 186 atoms; the film is strained by +0.4% and −3.3% in the plane and +0.1% along its normal", "values": {"valence_offset_eV": -4.45, "conduction_offset_eV": -1.12, "work_of_separation_J_per_m2": 2.1, "shortest_distance_across_A": 1.86, "interface_dipole_eV": 2.21, "alignment": "staggered (type II), with the lower conduction edge in GaF₃ and the higher valence edge in YCrO₃"}, "standard_errors": {}, "definitions": {"valence_offset_eV": "The film's valence edge less the substrate's.", "conduction_offset_eV": "The film's conduction edge less the substrate's.", "work_of_separation_J_per_m2": "The energy to part the interface into two relaxed slabs, with the film still strained.", "shortest_distance_across_A": "The shortest distance between an atom of the substrate and one of the film.", "interface_dipole_eV": "How far joining raises the film's levels against the substrate's, from where a common vacuum level puts them."}, "search": ["the learned potential PET-MAD, with D3's dispersion, relaxed 64 placings of 2 pairs of endings, and has a work of separation of 1.85 J/m² for this one", "YCrO₃ ends, before relaxing and in one cell of its face, in O₂, YO at 0.5 Å, Cr₂ at 1.3 Å, YO at 2.0 Å (the cut goes through a plane of YO₃, and leaves it partly filled, with O₂)", "GaF₃ ends, before relaxing and in one cell of its face, in F, F₂ at 1.3 Å, Ga₂ at 1.8 Å, F₂ at 2.2 Å (the cut goes through a plane of F₂, and leaves it partly filled, with F)", "the potential has no spin, and was given Ga in place of Cr"], "other_endings": ["in the same DFT with YCrO₃ ending in Y, O₂ at 0.4 Å, O at 0.8 Å, Cr₂ at 1.4 Å (the cut goes through a plane of YO₄, and leaves it partly filled, with O₂), which ranks 1.59 J/m² behind: valence offset −5.98 eV, conduction offset −2.65 eV, dipole +2.29 eV and work of separation 0.52 J/m², with a bare ionisation energy of 5.14 eV for YCrO₃ and F–Y nearest across (its joined cell's furthest atom, of O, moved 0.34 Å; less sure, for a field in a slab and states deep in a bare slab's gap)"], "bonding": "shortest distance across 1.86 Å (Ga–O, the film's atom first); contacts within 1.17 times their covalent radii and 0.7 Å of both atoms' shortest: Ga–O 6.1 per nm² at 1.86–1.87 Å, F–Cr 6.1 per nm² at 1.89–2.26 Å, F–Y 10.2 per nm² at 2.30–2.73 Å", "magnetism": ["bulk YCrO₃ is antiferromagnetic, with 2.8 µB on Cr, which came lowest from 4 collinear starts in VASP's r²SCAN before it was relaxed, by 7 meV for each magnetic atom; longer and non-collinear orders weren't tried, and the real crystal's may differ", "in our DFT code's spheres, which differ from VASP's, its magnetic atoms nearest the interface have 2.2 to 2.3 µB on Cr, against 2.2 µB on Cr at the bare face; inside the slab they have 2.3 µB on Cr", "YCrO₃'s cells are counted as magnetic ones, and its slab's moments needn't cancel", "YCrO₃'s edges leave out spin–orbit coupling", "with spins started as in the bulk, the joined cell has 6.0 µB, and its parts 6.0"], "moments_of_the_structures_atoms_bohr_magnetons": [0.04, 0.04, 0.01, 0.05, 2.1, 2.14, 0.04, 0.0, 0.0, -0.01, -0.01, 0.01, 0.0, 0.01, -2.28, -2.29, -0.0, -0.0, -0.01, -0.0, -0.01, 0.0, 0.0, 0.01, 2.32, 2.34, 0.0, 0.0, 0.0, 0.0, 0.0, -0.0, 0.0, -0.0, -2.33, -2.33, -0.0, 0.0, 0.0, 0.0, -0.0, -0.0, -0.0, 0.0, 2.33, 2.33, 0.0, 0.0, 0.0, -0.0, 0.0, -0.0, -0.0, -0.0, -2.33, -2.33, 0.0, -0.0, -0.01, -0.0, -0.0, 0.0, -0.0, 0.0, 2.32, 2.33, -0.0, -0.0, -0.01, -0.01, -0.0, -0.0, 0.0, 0.0, -2.24, -2.29, 0.02, 0.0, 0.01, 0.0, -0.0, 0.0, 0.0, 0.01, 2.19, 2.34, 0.02, 0.0, 0.01, 0.02, -0.0, -0.0, -0.0, -0.0, 0.0, -0.0, 0.0, -0.0, 0.0, -0.0, -0.0, -0.0, -0.0, 0.0, -0.0, -0.0, 0.0, -0.0, -0.0, -0.0, -0.0, 0.0, -0.0, -0.0, 0.0, -0.0, -0.0, 0.0, -0.0, 0.0, -0.0, 0.0, -0.0, 0.0, 0.0, 0.0, 0.0, 0.0, 0.0, 0.0, 0.0, 0.0, 0.0, 0.0, 0.0, 0.0, 0.0, 0.0, -0.0, -0.0, -0.0, 0.0, -0.0, 0.0, -0.0, 0.0, 0.0, 0.0, -0.0, 0.0, 0.0, 0.0, 0.0, 0.0, -0.0, -0.0, -0.0, -0.0, 0.0, -0.0, 0.0, -0.0, -0.0, 0.0, -0.0, -0.0, 0.0, -0.0, -0.0, 0.0, 0.0, 0.0, 0.0, 0.0, 0.0, 0.0, 0.0, 0.0, 0.0, 0.0, 0.0, 0.0, 0.0, 0.0, 0.0, 0.01], "structure": {"cell_A": [[5.227, 0.0, 0.0], [0.0, 9.336, 0.0], [0.0, 0.0, 56.0]], "symbols": "O O Y O Cr Cr O Y O O O O Y O Cr Cr O Y O O O O Y O Cr Cr O Y O O O O Y O Cr Cr O Y O O O O Y O Cr Cr O Y O O O O Y O Cr Cr O Y O O O O Y O Cr Cr O Y O O O O Y O Cr Cr O Y O O O O Y O Cr Cr O Y O O F F F Ga Ga F F F F F F Ga Ga F F F F F F Ga Ga F F F F F F Ga Ga F F F F F F Ga Ga F F F F F F Ga Ga F F F F F F Ga Ga F F F F F F Ga Ga F F F F F F Ga Ga F F F F F F Ga Ga F F F F F F Ga Ga F F F F F F Ga Ga F F F", "substrate_atoms": 90, "positions_from_the_learned_potential_A": [[2.08, 7.22, 7.36], [4.45, 8.88, 7.76], [0.06, 6.87, 7.83], [4.15, 4.81, 7.89], [0.11, 3.84, 8.83], [2.82, 8.34, 8.57], [1.43, 2.61, 9.03], [0.03, 0.77, 9.4], [0.78, 5.46, 9.58], [3.72, 7.09, 9.78], [1.07, 8.14, 9.78], [3.08, 0.52, 9.82], [2.9, 5.06, 9.86], [4.17, 3.05, 10.14], [2.53, 2.13, 10.76], [0.09, 6.8, 10.87], [0.97, 1.17, 11.47], [2.53, 8.55, 11.63], [2.04, 3.78, 11.68], [4.24, 5.43, 11.9], [1.61, 6.51, 12.03], [4.68, 8.2, 12.1], [5.11, 3.38, 12.24], [3.6, 1.46, 12.4], [0.0, 0.48, 13.05], [2.61, 5.15, 13.05], [1.61, 8.84, 13.69], [0.1, 6.89, 13.86], [0.56, 2.11, 14.0], [3.62, 3.83, 14.15], [1.01, 4.83, 14.17], [3.17, 6.55, 14.32], [2.71, 1.77, 14.46], [4.22, 9.16, 14.63], [2.61, 8.18, 15.27], [0.0, 3.51, 15.27], [1.01, 7.2, 15.91], [2.52, 5.25, 16.08], [2.06, 0.48, 16.23], [4.22, 2.2, 16.38], [1.61, 3.19, 16.4], [4.67, 4.91, 16.54], [5.13, 0.14, 16.69], [3.62, 7.52, 16.86], [0.0, 6.54, 17.5], [2.61, 1.88, 17.5], [1.61, 5.57, 18.14], [0.1, 3.62, 18.31], [0.56, 8.18, 18.46], [3.62, 0.56, 18.6], [1.01, 1.56, 18.62], [3.17, 3.28, 18.77], [2.71, 7.84, 18.92], [4.22, 5.89, 19.09], [2.61, 4.91, 19.73], [0.0, 0.24, 19.73], [1.01, 3.93, 20.37], [2.52, 1.98, 20.54], [2.06, 6.54, 20.68], [4.22, 8.26, 20.83], [1.61, 9.26, 20.85], [4.67, 1.64, 21.0], [5.13, 6.2, 21.14], [3.62, 4.25, 21.31], [5.22, 3.27, 21.96], [2.62, 7.94, 22.02], [1.61, 2.28, 22.6], [0.11, 0.34, 22.79], [0.56, 4.9, 22.91], [3.65, 6.56, 22.98], [0.99, 7.63, 23.02], [3.16, 9.3, 23.33], [2.72, 4.57, 23.36], [4.23, 2.68, 23.53], [2.64, 1.66, 24.2], [5.22, 6.33, 24.09], [1.06, 0.69, 24.93], [2.43, 8.1, 25.35], [2.04, 3.32, 25.14], [4.17, 4.98, 25.35], [1.5, 6.04, 25.29], [4.64, 7.69, 25.28], [5.13, 2.99, 25.66], [3.76, 1.24, 25.7], [4.96, 9.33, 26.19], [2.51, 4.72, 26.42], [0.94, 8.48, 27.31], [5.22, 6.37, 27.11], [0.95, 4.24, 27.44], [3.01, 6.3, 27.37], [3.99, 3.69, 48.64], [3.06, 5.94, 47.4], [0.5, 5.36, 47.47], [4.12, 4.38, 47.04], [1.53, 2.0, 46.7], [5.2, 2.93, 46.38], [2.45, 3.56, 46.42], [1.69, 5.94, 45.02], [4.29, 4.99, 45.19], [0.86, 3.52, 43.85], [3.47, 2.85, 43.85], [1.86, 2.03, 43.3], [4.47, 4.37, 43.38], [2.86, 5.19, 42.83], [0.24, 5.87, 42.84], [4.67, 3.7, 41.58], [2.03, 2.68, 41.58], [3.84, 5.86, 40.32], [1.24, 5.18, 40.31], [4.84, 4.36, 39.81], [2.23, 2.02, 39.81], [0.61, 2.85, 39.3], [3.22, 3.54, 39.31], [2.42, 6.04, 38.04], [5.01, 5.02, 38.04], [1.59, 3.53, 36.78], [4.21, 2.84, 36.77], [2.59, 2.02, 36.27], [5.2, 4.36, 36.27], [3.59, 5.19, 35.76], [0.97, 5.87, 35.77], [0.18, 3.7, 34.5], [2.76, 2.68, 34.5], [4.57, 5.86, 33.25], [1.97, 5.18, 33.23], [0.34, 4.34, 32.79], [2.95, 2.03, 32.75], [1.33, 2.82, 32.24], [3.94, 3.53, 32.24], [3.15, 6.11, 30.98], [0.55, 4.99, 31.07], [2.44, 3.68, 29.82], [5.04, 2.84, 29.87], [3.41, 2.19, 29.23], [0.77, 4.31, 29.33], [4.34, 5.19, 29.0], [1.31, 6.15, 29.14], [3.62, 3.22, 27.54], [3.99, 8.36, 48.64], [3.06, 1.27, 47.4], [0.5, 0.69, 47.47], [4.12, 9.05, 47.04], [1.53, 6.67, 46.7], [5.2, 7.59, 46.38], [2.45, 8.23, 46.42], [1.69, 1.28, 45.02], [4.29, 0.32, 45.19], [0.86, 8.19, 43.85], [3.47, 7.52, 43.85], [1.86, 6.7, 43.3], [4.47, 9.04, 43.38], [2.86, 0.52, 42.83], [0.24, 1.2, 42.84], [4.67, 8.37, 41.58], [2.03, 7.35, 41.58], [3.84, 1.19, 40.32], [1.24, 0.51, 40.31], [4.84, 9.03, 39.81], [2.23, 6.69, 39.81], [0.61, 7.52, 39.3], [3.22, 8.2, 39.31], [2.42, 1.37, 38.04], [5.01, 0.35, 38.04], [1.59, 8.19, 36.78], [4.21, 7.51, 36.77], [2.59, 6.69, 36.27], [5.2, 9.02, 36.27], [3.59, 0.52, 35.76], [0.97, 1.2, 35.77], [0.18, 8.37, 34.5], [2.76, 7.35, 34.5], [4.57, 1.19, 33.25], [1.97, 0.51, 33.23], [0.34, 9.03, 32.73], [2.95, 6.7, 32.77], [1.35, 7.54, 32.21], [3.96, 8.2, 32.22], [3.14, 1.4, 30.92], [0.48, 0.32, 30.86], [2.36, 8.36, 29.72], [4.73, 7.7, 29.3], [3.1, 6.72, 29.22], [0.81, 9.17, 29.07], [4.62, 0.97, 28.46], [1.87, 1.39, 28.57], [3.47, 8.65, 27.24]], "relaxed_positions_A": [[2.08, 7.22, 7.36], [4.45, 8.88, 7.76], [0.06, 6.87, 7.83], [4.15, 4.81, 7.89], [0.11, 3.84, 8.83], [2.82, 8.34, 8.57], [1.43, 2.61, 9.03], [0.03, 0.77, 9.4], [0.78, 5.46, 9.58], [3.72, 7.09, 9.78], [1.07, 8.14, 9.78], [3.08, 0.52, 9.82], [2.9, 5.06, 9.86], [4.17, 3.05, 10.14], [2.53, 2.13, 10.76], [0.09, 6.8, 10.87], [0.97, 1.17, 11.47], [2.53, 8.55, 11.63], [2.04, 3.78, 11.68], [4.24, 5.43, 11.9], [1.61, 6.51, 12.03], [4.68, 8.2, 12.1], [5.11, 3.38, 12.24], [3.6, 1.46, 12.4], [0.0, 0.48, 13.05], [2.61, 5.15, 13.05], [1.61, 8.84, 13.69], [0.1, 6.89, 13.86], [0.56, 2.11, 14.0], [3.62, 3.83, 14.15], [1.01, 4.83, 14.17], [3.17, 6.55, 14.32], [2.71, 1.77, 14.46], [4.22, 9.16, 14.63], [2.61, 8.18, 15.27], [0.0, 3.51, 15.27], [1.01, 7.2, 15.91], [2.52, 5.25, 16.08], [2.06, 0.48, 16.23], [4.22, 2.2, 16.38], [1.61, 3.19, 16.4], [4.67, 4.91, 16.54], [5.13, 0.14, 16.69], [3.62, 7.52, 16.86], [0.0, 6.54, 17.5], [2.61, 1.88, 17.5], [1.61, 5.57, 18.14], [0.1, 3.62, 18.31], [0.56, 8.18, 18.46], [3.62, 0.56, 18.6], [1.01, 1.56, 18.62], [3.17, 3.28, 18.77], [2.71, 7.84, 18.92], [4.22, 5.89, 19.09], [2.61, 4.91, 19.73], [0.0, 0.24, 19.73], [1.01, 3.93, 20.37], [2.52, 1.98, 20.54], [2.06, 6.54, 20.68], [4.22, 8.26, 20.83], [1.61, 9.26, 20.85], [4.67, 1.64, 21.0], [5.13, 6.2, 21.14], [3.62, 4.25, 21.31], [5.22, 3.27, 21.94], [2.61, 7.94, 21.99], [1.57, 2.27, 22.59], [0.07, 0.34, 22.79], [0.55, 4.9, 22.91], [3.65, 6.6, 22.99], [1.0, 7.63, 23.06], [3.13, 9.31, 23.32], [2.7, 4.59, 23.32], [4.2, 2.66, 23.51], [2.61, 1.68, 24.17], [5.22, 6.33, 24.1], [1.02, 0.73, 24.97], [2.43, 8.16, 25.32], [2.04, 3.33, 25.09], [4.21, 5.0, 25.29], [1.57, 6.03, 25.29], [4.68, 7.76, 25.3], [5.14, 2.96, 25.56], [3.69, 1.2, 25.65], [4.94, 9.34, 26.28], [2.55, 4.71, 26.37], [1.01, 8.36, 27.32], [5.27, 6.33, 27.06], [0.94, 4.22, 27.39], [3.07, 6.3, 27.35], [4.02, 3.68, 48.59], [3.09, 5.93, 47.36], [0.53, 5.35, 47.42], [4.14, 4.37, 46.99], [1.56, 1.99, 46.65], [5.23, 2.92, 46.33], [2.48, 3.55, 46.37], [1.72, 5.93, 44.97], [4.32, 4.98, 45.14], [0.89, 3.51, 43.8], [3.5, 2.84, 43.8], [1.89, 2.02, 43.25], [4.5, 4.36, 43.34], [2.89, 5.18, 42.79], [0.27, 5.86, 42.8], [4.7, 3.69, 41.53], [2.06, 2.67, 41.53], [3.87, 5.85, 40.27], [1.27, 5.17, 40.26], [4.87, 4.35, 39.76], [2.26, 2.01, 39.76], [0.64, 2.84, 39.25], [3.25, 3.52, 39.26], [2.45, 6.02, 37.99], [5.04, 5.01, 37.99], [1.62, 3.52, 36.73], [4.24, 2.83, 36.72], [2.62, 2.01, 36.22], [5.23, 4.35, 36.22], [3.62, 5.18, 35.71], [1.0, 5.86, 35.72], [0.2, 3.69, 34.46], [2.79, 2.67, 34.45], [4.6, 5.85, 33.2], [1.99, 5.17, 33.18], [0.37, 4.33, 32.72], [2.99, 2.0, 32.67], [1.35, 2.78, 32.21], [3.98, 3.51, 32.21], [3.19, 6.1, 30.95], [0.61, 4.96, 31.03], [2.47, 3.63, 29.78], [5.09, 2.81, 29.83], [3.48, 2.19, 29.13], [0.81, 4.29, 29.26], [4.37, 5.16, 29.01], [1.36, 6.13, 29.12], [3.6, 3.24, 27.46], [4.02, 8.35, 48.59], [3.09, 1.26, 47.36], [0.53, 0.68, 47.42], [4.14, 9.04, 46.99], [1.56, 6.66, 46.65], [5.23, 7.58, 46.33], [2.48, 8.22, 46.37], [1.72, 1.27, 44.97], [4.32, 0.31, 45.14], [0.89, 8.18, 43.8], [3.5, 7.51, 43.8], [1.89, 6.69, 43.25], [4.5, 9.03, 43.34], [2.89, 0.51, 42.79], [0.27, 1.19, 42.8], [4.7, 8.36, 41.53], [2.06, 7.34, 41.53], [3.87, 1.18, 40.27], [1.27, 0.5, 40.26], [4.87, 9.02, 39.76], [2.26, 6.68, 39.76], [0.64, 7.51, 39.25], [3.25, 8.19, 39.26], [2.45, 1.36, 37.99], [5.04, 0.34, 37.99], [1.62, 8.18, 36.73], [4.24, 7.5, 36.72], [2.62, 6.68, 36.22], [5.23, 9.01, 36.22], [3.62, 0.51, 35.71], [1.0, 1.19, 35.72], [0.2, 8.36, 34.46], [2.79, 7.34, 34.45], [4.6, 1.18, 33.2], [1.99, 0.5, 33.18], [0.37, 9.02, 32.66], [2.98, 6.69, 32.71], [1.36, 7.51, 32.18], [4.0, 8.19, 32.18], [3.22, 1.39, 30.86], [0.52, 0.33, 30.81], [2.41, 8.33, 29.76], [4.76, 7.72, 29.36], [3.15, 6.72, 29.16], [0.89, 9.1, 29.03], [4.8, 1.06, 28.28], [2.0, 1.3, 28.53], [3.5, 8.65, 27.29]], "largest_force_eV_per_A": 0.157}, "notes_on_the_results": {"warnings": ["Alone, the slab of YCrO₃ has states deep in its gap, as a face that isn't fully reconstructed does. Its bare levels, the dipole and the work may therefore be far from a real surface's, and so may the line-up where the crystals hardly bond.", "GaF₃'s bare levels, and so the dipole, are those of its partly filled plane, and may be far from a real surface's. So may the line-up, where the crystals hardly bond.", "The joined cell has rearranged, moving an atom of F in GaF₃ by 1.3 Å, and another search could end elsewhere.", "The crystals have begun to react or mix, and the values include that. These atoms have lost at least half of their shortest bonds to their own crystal, and are bonded to the other: 1 F of GaF₃ (from Ga to Cr).", "The calculated cell of GaF₃ differs in shape from its measured one by over 5%, so the fit and the strains may not be the real crystal's."]}, "run_times": ["structure search with the learned potential PET-MAD and D3 (186 atoms): 772 s on 16 vCPUs (AMD EPYC).", "r²SCAN+rVV10 potentials and edges of a bulk crystal in our DFT code, 2 runs (8 to 20 atoms): 7 to 12 s each on 16 vCPUs (AMD EPYC).", "HSE06 band edges of a bulk crystal in our DFT code, 2 runs (8 to 20 atoms): 15 to 19 s each on 16 vCPUs (AMD EPYC, Intel Xeon).", "r²SCAN+rVV10 relaxation of a slab in our DFT code, 6 runs (90 to 186 atoms): 37 to 3,175 s each on 16 vCPUs (AMD EPYC, Intel Xeon).", "r²SCAN+rVV10 single point of a slab in our DFT code, 5 runs (90 to 186 atoms): 71 to 826 s each on 16 vCPUs (Intel Xeon)."]}